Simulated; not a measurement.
{"formula": "Cr4GaAl", "space_group": "Cmmm", "property": "magnetocrystalline anisotropy and orbital moments", "method": {"name": "r²SCAN with spin–orbit coupling, in the projected form, by second variation, summed by tetrahedra", "program": "dft", "known_error": "On 20 ferromagnetic metals in our tests, given their measured structures and orders, it had the measured easy direction for 16 and the anisotropy constant within a factor of two for 10, but another order can reverse its sign. r²SCAN has no unique form for spins that can tilt. On 60 random magnets with small cells, in the DFT code but with smearing, older PAW data and coarser k-meshes, the spin–orbit part in its multicollinear form, which we trust less, differed from the projected form's by a median of 21%, and had the other sign for 6. In the projected form, second variation came within 10% of self-consistent runs for 56 of the 58 of those that had both."}, "notes": ["The anisotropy is for 0 K, and includes the dipolar energy. We haven't tested the orbital moments against measurements.", "The remaining notes are on the crystal's structure and ground state.", "r²SCAN puts the magnetic metals Cr, Fe and Co too low in energy beside many of their compounds, so one that has been made can seem unstable, most of all where that element is among its competing phases.", "r²SCAN can give a metal moments that are too large, or that the real one lacks, and can choose the wrong order."], "values": {"anisotropy_constant_MJ_per_m3": 0.12, "anisotropy_energy_meV_per_magnetic_atom": 0.015, "easy_axis": "b", "direction_is_clear_of_the_k_point_error": true, "orbital_moments_μB": {"spins along b": {"Cr1": -0.009, "Cr2": -0.009}, "spins along a": {"Cr1": -0.008, "Cr2": -0.008}}}, "structure": {"cell": {"a": 4.27, "b": 8.842, "c": 4.27}, "sites": [["Cr", "4i", 0, 0.3265, 0], ["Cr", "4j", 0, 0.1741, 0.5], ["Ga", "2a", 0, 0, 0], ["Al", "2c", 0.5, 0, 0.5]], "relaxed_in": "r²SCAN", "starting_structure": "a calculated one from the Alexandria database"}, "ground_state": {"method": "r²SCAN", "program": "dft", "energy_above_hull_meV_per_atom": 23, "magnetic_order": "antiferromagnetic"}, "notes_on_the_results": {"notes": ["In the calculated order, spins are opposed in all of the Cr2–Cr2 pairs at 2.52 Å and in all of the Cr1–Cr2 pairs at 2.52 Å. An element's sites are numbered as they come in the structure. The real crystal's pattern can be another.", "Spin–orbit coupling is added to the collinear state by second variation. In r²SCAN the spin moments within atomic spheres are Cr1 ±2.48, Cr2 ±2.48, Ga ±0.09, Al ±0.08 μB.", "The easiest direction is b. Spins along a cost 0.0146 meV per magnetic atom more, and along c, the hardest, 0.0150. The barrier between the first two is K = 0.116 MJ/m³, to within about 0.008 from the k-points and how they are summed.", "In meV per magnetic atom, the energy along a less that along b is made of +0.044 from spin–orbit coupling in second variation with smearing, +0.002 from removing the smearing and −0.031 from the dipolar fields between the atoms (without a sample's shape). Half the change in each element's spin–orbit energy is Cr +0.047, Ga −0.004, Al +0.000. That splits what two elements cause together equally between them, and would add up to the first part if second order were exact.", "Orbital moments are means over a site's atoms, projected on orthogonalised (Löwdin) atomic orbitals, in second variation, and positive where parallel to the atom's spin.", "The dipolar part is summed over the spin density of the run without spin–orbit coupling. It leaves out each atom's field on itself, taking an atom to be all the points that lie nearest to it. With touching spheres as the atoms, it would be −0.030 meV per magnetic atom, in place of −0.031.", "In its projected form, r²SCAN sees the spin density only along the direction that is being tested, so a tilt of the spins away from that direction has no exchange field.", "The finest k-mesh has 1,728 points. The directions' energies are summed on it by tetrahedra, which have no smearing but converge more slowly with the k-mesh. The density, the spin and orbital moments and the elements' shares have a Gaussian smearing of 0.1 eV. The PAW data and the cutoff, of 528 eV, are the defaults of the DFT code.", "The remaining notes are on the crystal's structure and ground state.", "Another structure of this formula, one from OQMD in space group P4/mmm, lies 6 meV per atom below the crystal."]}, "run_times": {"this_property": ["r²SCAN single point (12 atoms, 216 k-points, spin-polarised): 29 s on 4 vCPUs (Intel Xeon).", "NumPy and SciPy, dipolar sum over the spin density: 8 s on 4 vCPUs (Intel Xeon).", "r²SCAN single point with force-theorem magnetic anisotropy, continued from the converged state (12 atoms, 216 k-points, 1,728-point k-mesh for the non-self-consistent bands, spin-polarised): 9.2 min on 4 vCPUs (Intel Xeon).", "Together these used 39 vCPU-minutes."]}}